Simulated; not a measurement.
{"formula": "HfNiP", "space_group": "P6_3/mmc", "property": "plasma frequency and Fermi velocity", "method": {"name": "r²SCAN", "program": "The DFT code and BoltzTraP2 26.3.1", "known_error": "In our tests on 28 metals, its plasma frequencies missed the measured ones by 13% in the median and were mostly too high, most of all in the magnets Fe and FeSn, at 1.7 and 2.6 times the measured."}, "notes": ["BoltzTraP2 interpolated the bands from 180 irreducible k-points. The sums over the Fermi surface are at 300 K, without spin–orbit coupling. The plasma frequency is Drude's, unscreened. All electrons are taken to have one mean free path λ, which isn't calculated. Correlations that make electrons heavier are left out."], "structure": {"cell": {"a": 3.704, "c": 7.243}, "sites": [["Hf", "2a", 0, 0, 0], ["Ni", "2c", "1/3", "2/3", 0.25], ["P", "2d", "1/3", "2/3", 0.75]], "relaxed_in": "r²SCAN", "starting_structure": "a calculated one from the Open Quantum Materials Database"}, "values": {"plasma_frequency_eV": 4.31, "rms_fermi_velocity_1e5_m_per_s": 4.57, "resistivity_times_mean_free_path_1e-16_ohm_m2": 12.9, "lowest_plasma_frequency_eV": 4.16, "highest_plasma_frequency_eV": 4.6, "resistivity_times_mean_free_path_along_best_axis_1e-16_ohm_m2": 12.5, "resistivity_times_mean_free_path_along_worst_axis_1e-16_ohm_m2": 13.1}, "ground_state": {"method": "r²SCAN", "program": "dft", "energy_above_hull_meV_per_atom": 6, "magnetic_order": "none"}, "notes_on_the_results": {"notes": ["The plasma frequency is 4.16 eV in the ab plane and 4.60 along c, with a root mean square of 4.31. On their own k-mesh, these sums have 0.49 states per eV and atom at the Fermi level.", "The resistivity times λ is 13.1 × 10⁻¹⁶ Ω m² in the ab plane and 12.5 along c, with a harmonic mean of 12.9.", "The remaining notes are on the crystal's structure and ground state.", "The crystal lies 6 meV per atom above another structure of this formula, one from Alexandria in space group P-6m2."]}, "run_times": {"this_property": ["r²SCAN single point with band energies, 3 runs (6 atoms, 726 k-points): from 14 s (bands at 84 k-points) to 23 s (bands at 320 k-points) on 4 vCPUs (Intel Xeon), summing to 53 s.", "BoltzTraP2, band interpolation and Boltzmann transport, 2 runs (6 atoms, 6 bands): 6 s (84 irreducible k-points) and 6 s (180 irreducible k-points) on 4 vCPUs (AMD EPYC).", "Together these used 4.3 vCPU-minutes."]}}